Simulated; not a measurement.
{"formula": "Li4Pb3O8", "space_group": "R-3m", "property": "spin–orbit splittings at the band edges", "method": {"name": "r²SCAN with spin–orbit coupling", "program": "dft", "known_error": "In our tests on 11 semiconductors with no atom heavier than tellurium, r²SCAN's split-off energies were typically 5% under the measured ones (in Carrier and Wei, arXiv:cond-mat/0403409), while its gaps are usually too narrow, and its spin splittings have had only one test against measurement (Sakano et al., arXiv:1205.3005)."}, "notes": ["The bands, and so the gap, were made self-consistent with spin–orbit coupling, with no atom moved.", "The crystal has an inversion, which with time reversal keeps every level twofold, so no band's spins are split.", "The remaining notes are on the crystal's structure and ground state.", "The gap in r²SCAN is typically 20 to 30% too narrow, by our tests."], "values": {"r²SCAN_gap_without_the_coupling_eV": 1.58, "r²SCAN_gap_with_the_coupling_eV": 1.58, "valence_top_at": "Γ", "conduction_bottom_at": "Γ", "valence_spin_splitting_meV": 0, "valence_spin_splitting_coefficient_α_eV_Å": 0, "conduction_spin_splitting_meV": 0, "conduction_spin_splitting_coefficient_α_eV_Å": 0}, "structure": {"cell": {"a": 6.434, "c": 15.8}, "sites": [["Li", "3a", 0, 0, 0], ["Li", "3b", 0, 0, 0.5], ["Li", "6c", 0, 0, 0.3601], ["Pb", "9d", 0.5, 0, 0.5], ["O", "6c", 0, 0, 0.2423], ["O", "18h", 0.1629, 0.8371, 0.0928]], "relaxed_in": "r²SCAN", "starting_structure": "a calculated one from the Alexandria database"}, "ground_state": {"method": "r²SCAN", "program": "dft", "energy_above_hull_meV_per_atom": 45, "magnetic_order": "none"}, "notes_on_the_results": {"notes": ["Without the coupling, neither edge is a threefold level that lies clear of the other bands, so no split-off energy is given."]}, "run_times": {"this_property": ["r²SCAN+SOC single point with band energies (15 atoms, 4×4×4 k-mesh, with a search for the band edges over many further k-points): 6 s on 16 vCPUs (AMD EPYC)."]}}